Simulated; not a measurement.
{"material": "amorphous SiO₂/largely crystalline HfO₂ with an oxide layer of 50% Li and 50% Nb", "family": "dipole layers between amorphous silica and largely crystalline hafnia", "design": {"dopant": "Li", "codopant": "Nb", "share": 50}, "added_cations_1e14_per_cm2": {"Li": 3.63, "Nb": 3.63}, "method": "Learned potentials made this structure. NEP89 quenched the two films, and PET-MAD relaxed them, and then, with every mass set to 25 u, melted the middle of the stack at 5000 K, held it at 3200 K for 4.5 ps, cooled it to 1400 K in 9 ps and then to 100 K, and relaxed it. r²SCAN at 500 eV (PAW, Γ point, dipole correction) then relaxed it for up to 12 steps, towards 0.12 eV/Å. Atoms tagged 0 stayed where the potentials put them, and those tagged 2 moved as one body. The undoped stacks' and crystalline oxides' values were calculated beforehand in the DFT code, with the same PAW files. A threshold shift is the vacuum step of a blank, which is the same stack with a layer of HfO₂, less this stack's.", "check_against_measurements": "This method missed its check: for six elements, differences between mean shifts were 0.32 V off, where 0.25 was allowed and predicting no change gives 0.44. That supports a large change's direction, and not its size. The other quantities are unchecked. No measured shift was compared for Li. No measured shift was compared for Nb.", "limits": "There is no silicon channel, gate metal or fixed charge, and the layer was put at the interface by hand. The potentials have no explicit long-range electrostatics. PET-MAD's energies favour large dipoles more than r²SCAN's do, so it probably exaggerates differences between layers. The slab's free faces can set its gap. The melt's height is fixed by an assumed volume for each oxide, which the added thickness mostly repeats.", "note": "This is one small glass. Its step scatters from glass to glass by 0.6 to 1.2 V, depending on the layer, so only the mean of many is a prediction. A state's shares are as the DFT code divides it among the atoms, and another division would give other shares.", "zero_of_the_shifts": "The blank only adds HfO₂ to HfO₂, which should shift nothing, yet its vacuum step lies 0.26 ± 0.05 V from that of the stack with no layer, for an unknown cause. So the zero of these shifts is unsure by about that much, and those from the blank were mostly more negative than the measured ones.", "threshold_shift_of_all_cells_V": {"mean": -0.575, "standard_error": 0.079, "cells": 125, "mean_from_the_stack_with_no_layer": -0.315}, "r2SCAN": {"vacuum_step_hafnia_less_silica_eV": -0.887, "slab_gap_eV": 3.345, "highest_filled_state_shares": {"O": 0.95, "Si": 0.0, "Hf": 0.04, "Li": 0.0, "Nb": 0.0}, "lowest_empty_state_shares": {"O": 0.32, "Si": 0.02, "Hf": 0.03, "Li": 0.0, "Nb": 0.63}, "threshold_shift_V": -0.739, "largest_force_left_eV_per_angstrom": 0.108, "dopants": {"Li": {"effective_coordination_number": 3.57, "oxygen_bond_angstrom": 2.03, "share_of_its_oxygens_on_Si": 0.27, "share_of_its_oxygens_on_Hf": 0.55}, "Nb": {"effective_coordination_number": 4.4, "oxygen_bond_angstrom": 1.89, "share_of_its_oxygens_on_Si": 0.22, "share_of_its_oxygens_on_Hf": 0.67}}, "Si_O_Si_bridges": 45, "oxygens_on_one_Si": 7, "O_O_bonds": 0}, "structure_from_the_learned_potentials": {"cell_angstrom": [10.5, 10.5, 29.0], "elements": "O Si O O O O O O O O O O O Si Si Si O O Si Si O O O O Si Si O Si Si O Si O Si O O O O Si O Si Si O O O Si O O O O O Si O O O O O O O Si O Si O Si O O Si Si Si Si O O O O Hf O O O Hf O O O Hf O O Hf O O Hf Hf O O Hf O O O O Hf O O O O Hf Hf O Hf O Hf Hf O Hf O O O Hf O O Hf O O Hf O O O Hf Hf O Hf O O O O Hf Hf O O Hf O O O O O Hf O O O Li O O O O Li Nb O O Nb Li O Li O O O Nb Nb O", "tags": "10011000111011110011001000001110011011000111110101101001111000011100110012112122211122112221111112212122222121121222112122112111221221122111222111111111111111111111", "positions_angstrom": [[6.426, 0.368, 13.176], [8.002, 7.991, 6.283], [7.133, 3.147, 7.654], [7.741, 6.743, 9.781], [8.238, 9.518, 12.178], [8.863, 3.274, 5.746], [6.727, 7.056, 5.896], [1.797, 2.548, 8.733], [0.444, 9.939, 12.118], [3.156, 3.833, 13.082], [1.442, 6.633, 10.752], [3.029, 1.208, 6.819], [0.246, 3.587, 16.454], [5.106, 0.518, 12.244], [9.14, 4.037, 10.939], [0.478, 6.341, 12.021], [7.755, 9.486, 5.621], [6.931, 1.698, 5.397], [4.298, 4.934, 12.703], [7.354, 9.6, 13.581], [6.109, 5.636, 8.029], [7.339, 0.576, 7.757], [10.423, 3.121, 10.602], [2.779, 5.827, 8.634], [5.842, 5.8, 6.442], [6.678, 1.872, 8.524], [9.803, 2.257, 8.202], [6.895, 0.259, 6.198], [3.973, 9.412, 9.956], [9.839, 5.248, 11.756], [9.691, 8.975, 11.722], [10.271, 7.116, 8.414], [10.006, 3.238, 6.883], [4.726, 6.603, 16.954], [5.736, 4.258, 12.568], [5.298, 10.439, 6.201], [6.076, 4.32, 10.151], [6.366, 3.222, 11.379], [10.113, 4.796, 7.329], [2.876, 5.554, 7.035], [8.895, 7.682, 9.072], [7.056, 1.894, 10.076], [7.978, 3.376, 11.866], [5.21, 10.007, 10.9], [2.017, 2.728, 13.258], [10.06, 7.608, 12.461], [8.03, 8.326, 7.867], [3.766, 5.586, 11.292], [1.516, 6.285, 6.45], [3.84, 0.014, 13.141], [1.406, 0.371, 11.202], [4.183, 9.732, 8.366], [5.202, 2.037, 11.721], [0.881, 2.665, 6.234], [4.234, 6.1, 6.311], [9.422, 8.788, 10.132], [4.45, 6.011, 13.967], [2.658, 10.1, 10.575], [2.962, 6.421, 10.159], [3.01, 3.944, 6.841], [10.464, 6.344, 6.99], [6.355, 4.455, 5.626], [4.367, 0.51, 7.404], [8.505, 4.476, 9.508], [0.44, 0.697, 9.952], [7.075, 5.281, 9.318], [2.219, 2.569, 7.153], [7.271, 3.165, 6.041], [0.365, 2.188, 9.385], [3.78, 7.822, 10.055], [9.401, 7.14, 5.984], [5.075, 1.674, 8.307], [7.479, 1.686, 19.971], [9.172, 10.008, 23.175], [0.45, 7.306, 15.653], [0.305, 9.795, 19.93], [5.672, 8.545, 21.782], [9.33, 5.524, 19.508], [2.172, 0.768, 21.595], [2.173, 3.293, 21.784], [7.422, 0.802, 23.551], [6.082, 10.449, 19.619], [2.747, 3.091, 17.609], [9.001, 1.888, 15.083], [7.421, 7.426, 22.072], [3.92, 6.052, 23.543], [6.033, 4.899, 18.231], [2.04, 6.337, 19.449], [2.172, 10.01, 23.177], [3.923, 8.86, 23.603], [9.17, 0.762, 21.592], [6.535, 2.92, 18.563], [8.64, 4.991, 15.207], [7.105, 7.562, 16.368], [6.358, 8.368, 13.855], [9.246, 9.27, 17.351], [9.704, 0.177, 15.951], [3.922, 0.802, 23.547], [2.172, 8.543, 21.784], [5.941, 8.474, 18.565], [5.673, 6.019, 21.59], [2.181, 9.64, 19.446], [3.922, 2.177, 22.076], [9.172, 3.288, 21.787], [5.672, 4.762, 23.172], [7.419, 3.612, 23.602], [3.92, 7.428, 22.074], [0.862, 2.735, 18.213], [7.421, 8.86, 23.599], [5.24, 7.395, 15.194], [4.794, 2.41, 19.541], [0.423, 3.609, 23.602], [3.304, 8.292, 14.964], [5.673, 10.011, 23.175], [9.174, 8.539, 21.784], [0.419, 6.05, 23.552], [9.399, 0.532, 19.502], [0.723, 4.725, 19.004], [9.175, 6.012, 21.591], [3.976, 1.444, 17.916], [2.166, 6.016, 21.593], [3.922, 3.612, 23.601], [3.938, 0.18, 16.215], [4.096, 4.596, 17.184], [0.421, 7.423, 22.077], [3.662, 5.213, 19.01], [5.388, 6.587, 19.169], [6.164, 0.897, 17.912], [0.422, 8.859, 23.603], [7.421, 6.053, 23.543], [4.092, 10.333, 19.343], [2.172, 4.76, 23.175], [7.421, 2.175, 22.077], [0.254, 7.038, 20.056], [3.765, 7.51, 20.04], [0.422, 2.174, 22.076], [5.672, 3.294, 21.781], [8.419, 9.748, 14.758], [7.919, 9.579, 19.51], [0.19, 2.128, 19.998], [5.674, 0.768, 21.595], [9.172, 4.76, 23.175], [0.42, 0.8, 23.547], [9.837, 1.34, 17.655], [1.882, 1.692, 11.997], [7.342, 0.033, 10.603], [1.934, 8.02, 18.287], [1.993, 0.806, 18.286], [1.035, 10.166, 15.337], [1.461, 6.102, 13.294], [7.915, 5.173, 17.043], [2.006, 6.772, 14.983], [8.364, 3.989, 18.673], [9.11, 6.629, 17.825], [7.838, 8.123, 18.034], [0.197, 7.909, 17.484], [5.2, 2.942, 16.889], [8.982, 6.902, 15.448], [2.537, 5.373, 16.011], [0.576, 3.417, 13.542], [2.424, 1.814, 14.546], [2.848, 10.476, 14.825], [9.76, 3.568, 14.951], [7.471, 6.852, 19.741]]}, "structure_after_r2SCAN": {"cell_angstrom": [10.5, 10.5, 29.0], "elements": "O Si O O O O O O O O O O O Si Si Si O O Si Si O O O O Si Si O Si Si O Si O Si O O O O Si O Si Si O O O Si O O O O O Si O O O O O O O Si O Si O Si O O Si Si Si Si O O O O Hf O O O Hf O O O Hf O O Hf O O Hf Hf O O Hf O O O O Hf O O O O Hf Hf O Hf O Hf Hf O Hf O O O Hf O O Hf O O Hf O O O Hf Hf O Hf O O O O Hf Hf O O Hf O O O O O Hf O O O Li O O O O Li Nb O O Nb Li O Li O O O Nb Nb O", "tags": "10011000111011110011001000001110011011000111110101101001111000011100110012112122211122112221111112212122222121121222112122112111221221122111222111111111111111111111", "positions_angstrom": [[6.389, 0.251, 13.161], [8.002, 7.991, 6.283], [7.133, 3.147, 7.654], [7.753, 6.727, 9.776], [8.164, 9.378, 12.134], [8.863, 3.274, 5.746], [6.727, 7.056, 5.896], [1.797, 2.548, 8.733], [0.364, 9.954, 12.084], [3.123, 3.673, 13.037], [1.476, 6.655, 10.733], [3.029, 1.208, 6.819], [0.139, 3.287, 16.29], [5.092, 0.442, 12.207], [9.139, 3.995, 10.909], [0.501, 6.301, 11.977], [7.755, 9.486, 5.621], [6.931, 1.698, 5.397], [4.244, 4.788, 12.665], [7.241, 9.412, 13.512], [6.109, 5.636, 8.029], [7.339, 0.576, 7.757], [10.383, 3.017, 10.606], [2.779, 5.827, 8.634], [5.842, 5.8, 6.442], [6.678, 1.872, 8.524], [9.803, 2.257, 8.202], [6.895, 0.259, 6.198], [3.978, 9.337, 9.935], [9.865, 5.222, 11.668], [9.658, 8.928, 11.712], [10.271, 7.116, 8.414], [10.006, 3.238, 6.883], [4.625, 6.328, 16.824], [5.704, 4.153, 12.563], [5.298, 10.439, 6.201], [6.085, 4.302, 10.152], [6.367, 3.17, 11.358], [10.113, 4.796, 7.329], [2.876, 5.554, 7.035], [8.895, 7.682, 9.072], [7.062, 1.88, 10.074], [7.979, 3.357, 11.857], [5.21, 9.959, 10.851], [1.965, 2.579, 13.179], [10.098, 7.571, 12.426], [8.03, 8.326, 7.867], [3.735, 5.468, 11.261], [1.516, 6.285, 6.45], [3.795, -0.102, 13.025], [1.388, 0.275, 11.122], [4.183, 9.732, 8.366], [5.218, 1.958, 11.692], [0.881, 2.665, 6.234], [4.234, 6.1, 6.311], [9.425, 8.786, 10.116], [4.358, 5.83, 13.945], [2.607, 9.914, 10.548], [2.987, 6.383, 10.156], [3.01, 3.944, 6.841], [10.464, 6.344, 6.99], [6.355, 4.455, 5.626], [4.367, 0.51, 7.404], [8.498, 4.448, 9.488], [0.474, 0.615, 9.839], [7.075, 5.269, 9.318], [2.219, 2.569, 7.153], [7.271, 3.165, 6.041], [0.372, 2.137, 9.369], [3.877, 7.739, 10.044], [9.401, 7.14, 5.984], [5.075, 1.674, 8.307], [7.414, 1.334, 19.761], [9.107, 9.623, 22.97], [0.322, 7.066, 15.555], [0.246, 9.439, 19.722], [5.607, 8.159, 21.577], [9.253, 5.179, 19.309], [2.107, 0.382, 21.39], [2.108, 2.907, 21.579], [7.357, 0.416, 23.346], [5.995, 10.104, 19.426], [2.67, 2.774, 17.451], [8.977, 1.567, 14.883], [7.356, 7.041, 21.867], [3.855, 5.667, 23.338], [5.953, 4.562, 17.996], [1.968, 5.966, 19.247], [2.107, 9.624, 22.972], [3.858, 8.475, 23.398], [9.105, 0.376, 21.387], [6.452, 2.571, 18.368], [8.504, 4.673, 15.094], [7.022, 7.307, 16.213], [6.188, 8.218, 13.717], [9.188, 8.991, 17.257], [9.65, -0.127, 15.8], [3.857, 0.417, 23.342], [2.107, 8.157, 21.58], [5.867, 8.163, 18.391], [5.608, 5.633, 21.385], [2.118, 9.283, 19.25], [3.857, 1.792, 21.871], [9.107, 2.902, 21.582], [5.607, 4.376, 22.967], [7.354, 3.226, 23.397], [3.855, 7.043, 21.869], [0.777, 2.41, 18.03], [7.356, 8.475, 23.394], [5.15, 7.233, 15.119], [4.727, 2.068, 19.367], [0.358, 3.224, 23.397], [3.206, 8.105, 14.872], [5.608, 9.625, 22.97], [9.108, 8.154, 21.579], [0.354, 5.665, 23.347], [9.328, 0.161, 19.297], [0.635, 4.372, 18.821], [9.11, 5.626, 21.386], [3.884, 1.122, 17.747], [2.101, 5.631, 21.388], [3.858, 3.226, 23.396], [3.912, -0.081, 16.031], [4.017, 4.263, 16.97], [0.356, 7.037, 21.872], [3.603, 4.861, 18.803], [5.293, 6.257, 18.933], [6.089, 0.556, 17.722], [0.358, 8.473, 23.398], [7.356, 5.668, 23.338], [4.012, 10.003, 19.156], [2.106, 4.375, 22.97], [7.356, 1.789, 21.872], [0.186, 6.692, 19.838], [3.686, 7.155, 19.834], [0.357, 1.789, 21.871], [5.607, 2.909, 21.576], [8.298, 9.446, 14.699], [7.833, 9.215, 19.385], [0.124, 1.755, 19.799], [5.61, 0.383, 21.39], [9.107, 4.374, 22.97], [0.355, 0.414, 23.342], [9.753, 1.039, 17.469], [1.908, 1.604, 11.865], [7.328, -0.011, 10.588], [1.879, 7.659, 18.08], [1.916, 0.446, 18.076], [0.971, 9.9, 15.16], [1.465, 5.978, 13.235], [7.739, 4.837, 16.897], [1.925, 6.58, 14.971], [8.276, 3.658, 18.488], [9.019, 6.31, 17.631], [7.775, 7.811, 17.892], [0.1, 7.603, 17.406], [5.109, 2.595, 16.702], [8.904, 6.558, 15.4], [2.404, 5.111, 15.928], [0.519, 3.267, 13.42], [2.317, 1.611, 14.443], [2.778, 10.265, 14.678], [9.649, 3.286, 14.792], [7.393, 6.503, 19.539]]}, "run_times": ["melt and quench of 2 cells with the learned potential PET-MAD, 64 runs (164 atoms): 2,127 to 5,883 s each on 4 vCPUs (AMD EPYC, Intel Xeon).", "r²SCAN relaxation, 125 runs (164 atoms): 100 to 627 s each on 16 vCPUs (AMD EPYC, Intel Xeon).", "HSE06 single point, 4 runs (164 atoms): 667 to 823 s each on 16 vCPUs (AMD EPYC, Intel Xeon)."]}